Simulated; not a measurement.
{"formula": "TlCaBrCl2", "space_group": "Cmcm", "property": "spin–orbit splittings at the band edges", "method": {"name": "r²SCAN with spin–orbit coupling", "program": "dft", "known_error": "In our tests on 11 semiconductors with no atom heavier than tellurium, r²SCAN's split-off energies were typically 5% under the measured ones (in Carrier and Wei, arXiv:cond-mat/0403409), while its gaps are usually too narrow, and its spin splittings have had only one test against measurement (Sakano et al., arXiv:1205.3005)."}, "notes": ["The bands, and so the gap, were made self-consistent with spin–orbit coupling, with no atom moved.", "The crystal has an inversion, which with time reversal keeps every level twofold, so no band's spins are split.", "The ground state's gap with the coupling is from another run, whose band edges were sought in another way.", "Coordinates of k are in the reciprocal axes of the conventional cell.", "The remaining notes are on the crystal's structure and ground state.", "Without spin–orbit coupling, the gap in r²SCAN+rVV10 of a halide of Tl or Pb is typically about 10% too narrow.", "With spin–orbit coupling a gap in r²SCAN+rVV10 is usually too narrow, so it needn't be nearer the real one than the gap without."], "values": {"r²SCAN_gap_without_the_coupling_eV": 4.26, "r²SCAN_gap_with_the_coupling_eV": 3.89, "valence_top_at": "near k = (0.1, 1, 0)", "conduction_bottom_at": "near k = (0.5, 0, 0.5)", "valence_spin_splitting_meV": 0, "valence_spin_splitting_coefficient_α_eV_Å": 0, "conduction_spin_splitting_meV": 0, "conduction_spin_splitting_coefficient_α_eV_Å": 0}, "structure": {"cell": {"a": 4.049, "b": 13.002, "c": 10.94}, "sites": [["Tl", "4c", 0, 0.243, 0.25], ["Ca", "4a", 0, 0, 0], ["Br", "4c", 0, 0.9373, 0.25], ["Cl", "8f", 0, 0.3635, 0.5431]], "relaxed_in": "r²SCAN+rVV10", "starting_structure": "a calculated one, made by putting other elements into a structure from the Materials Project or the Crystallography Open Database and relaxing it with the learned potential PET-OMat"}, "ground_state": {"method": "r²SCAN+rVV10", "program": "dft", "energy_above_hull_meV_per_atom": 21, "magnetic_order": "none"}, "notes_on_the_results": {"notes": ["Without the coupling, neither edge is a threefold level that lies clear of the other bands, so no split-off energy is given."]}, "run_times": {"this_property": ["r²SCAN single point, 2 runs (10 atoms): 7 s (48 k-points) and 34 s (162 k-points) on 4 vCPUs.", "r²SCAN single point with band energies, 3 runs (10 atoms, 48 k-points): from 9 s (bands at 11 k-points) to 23 s (bands at 52 k-points) on 4 vCPUs, summing to 43 s.", "r²SCAN+SOC single point with band energies (10 atoms, 48 k-points, with a search for the band edges over many further k-points): 10 s on 16 vCPUs (Intel Xeon).", "Together these used 8.3 vCPU-minutes."]}}